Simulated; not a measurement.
{"formula": "CaZnOS", "space_group": "P6_3mc", "property": "point defect", "of": {"defect": "interstitial H"}, "method": {"name": "HSE06 supercell at one k-point, with the atoms held where r²SCAN left them after a search in PBEsol, and corrected for its size", "program": "VASP 6.6.1, with our DFT code for the band gap and the permittivities, and pydefect 0.10.1 for the correction", "known_error": "Hydrogen's levels were 0.09 eV from measured ones on average in eight semiconductors, though in wide gaps it came out deep where a shallow state is also seen."}, "notes": ["Charges from +1 to −1 were calculated, in a supercell of 56 atoms whose images lie 9.9 Å apart. There, at one mean-value k-point, away from Γ, VASP relaxed eleven defect structures with PBEsol, and then, with r²SCAN, the best at each charge that the defect held. A relaxation stops, often at its first step in the second functional, once it is predicted to gain under 4 meV more in the first or 8 meV in the second, and that gain is counted. One that runs out of steps may have up to 50 meV left. The size correction (after Kumagai and Oba) uses a static permittivity of 10.3.", "Only its likeliest places were calculated, so a lower one may have been missed. Only the nearest neighbours are listed, so longer bonds may be left out.", "The remaining notes are on the crystal's structure and ground state.", "The gap in r²SCAN is typically 20 to 30% too narrow, by our tests."], "caution": "Some of these results are doubtful; see the notes after them.", "values": {"host_band_gap_eV": 4.04, "stable_charges": [1, -1], "transition_levels": [{"charges": "+1/-1", "above_valence_band_eV": 2.86, "below_conduction_band_eV": 1.18}]}, "structure": {"cell": {"a": 3.75, "c": 11.333}, "sites": [["Ca", "2b", "1/3", "2/3", 0], ["Zn", "2a", 0, 0, 0.229], ["O", "2a", 0, 0, 0.0616], ["S", "2b", "1/3", "2/3", 0.3107]], "relaxed_in": "r²SCAN", "starting_structure": "a calculated one from the Materials Project"}, "ground_state": {"method": "r²SCAN", "program": "our DFT code", "energy_above_hull_meV_per_atom": 5, "magnetic_order": "none"}, "notes_on_the_results": {"notes": ["VASP then ran HSE06 on four of the defect's structures and on the perfect cell, with the atoms held. Those are the states that were stable in r²SCAN or might become so, and the hybrid hasn't tested any other charge. The valence-band top is the perfect cell's highest level, moved by r²SCAN's step from its k-point to the true top, and the gap of 4.0 eV is HSE06's by our DFT code.", "As the Fermi level rises through the gap, the defect's charge goes from +1 to −1. (+1/−1) lies 2.86 eV above the valence-band top and 1.18 eV below the conduction-band bottom. It takes more than one electron at once (negative U), and there the charge 0 lies 0.85 eV higher.", "Counting from the valence-band top, the study from r²SCAN's energies, in the same gap, has (+1/−1) at 2.74 eV.", "At a charge of +1, it has 1 O at 0.98 Å. At a charge of −1, it has 3 Zn at 1.84 to 2.43 Å and 3 Ca at 2.50 to 2.58 Å.", "HSE06 often makes so wide a gap too narrow, by a few tenths of an eV or, in the widest, by over 2 eV, so levels may lie further from one edge or both than is given, and one just inside the true gap may be missed."]}, "run_times": {"this_property": ["Our DFT code, r²SCAN single point (8 atoms, 72 k-points): 8 s on 4 vCPUs (Intel Xeon Platinum 8223CL).", "Our DFT code, HSE06 single point (8 atoms, 50 k-points): 16 s on 16 vCPUs (Intel Xeon).", "Our DFT code, r²SCAN single point with band energies (8 atoms, 192 k-points, bands at 4 k-points): 11 s on 4 vCPUs (Intel Xeon).", "Our DFT code, r²SCAN DFPT Γ-point phonons, permittivity and Born charges with their ground state (8 atoms, 72 k-points, further k-points of its own for the field's response): 42 s on 4 vCPUs (AMD EPYC).", "pydefect, finite-size charge corrections, 18 runs: 2 to 4 s each on 4 vCPUs (AMD EPYC), summing to 52 s.", "Its runs, timed or not, include those on the perfect crystal, and the semilocal search for the defect's structures."]}}